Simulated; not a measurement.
{"formula": "Sc5Ge4", "space_group": "Pnma", "property": "core-level shift in X-ray photoemission", "of": {"line": "Ge 3d", "reference": "germanium, in space group 227"}, "method": {"name": "r²SCAN without spin–orbit coupling, with a core electron lifted to the Fermi level on one atom in a supercell of 72 atoms, and the valence electrons relaxed (ΔSCF). Our own script subtracts the reference crystal's result", "program": "VASP 6.6.1, with our DFT code and pydefect 0.10.1 for a charged supercell's images", "known_error": "In our tests on 43 lines of metals it missed the measured shifts by 0.3 eV on average, and Pd's and Pt's in intermetallics were about 0.6 too high."}, "notes": ["The reference is counted from its valence band's top, so the shift is higher than it would be from its Fermi level, by up to its gap. The reference's hole is corrected for its periodic images, and that is subtracted with it.", "The sites of Ge are numbered as the structure lists them, and a value without a site is the mean over its atoms.", "A positive shift is a higher binding energy than the reference's. The initial-state part is from the level's depth in the ground state, and the screening part is positive where the hole is screened less well than in the reference. Satellites, vibrations and surfaces are left out.", "The level's depth is from the crystal's own cell, and the screening part from two runs of the supercell with the same settings, with the hole and without. There the hole's atom is a species of its own, and the others may have softer PAW files.", "The reference was calculated at its measured structure."], "values": {"binding_energy_from_the_fermi_level_eV": 27.96, "binding_energy_shift_eV": -1.4, "initial_state_part_eV": -1.14, "screening_part_eV": -0.26, "binding_energy_from_the_fermi_level_by_site_eV": {"Ge1": 28.04, "Ge2": 28.18, "Ge3": 27.82}, "binding_energy_shift_by_site_eV": {"Ge1": -1.32, "Ge2": -1.18, "Ge3": -1.54}, "initial_state_part_by_site_eV": {"Ge1": -1.03, "Ge2": -0.91, "Ge3": -1.3}, "screening_part_by_site_eV": {"Ge1": -0.29, "Ge2": -0.27, "Ge3": -0.24}, "counted_from": "the Fermi level", "reference_counted_from": "the valence band's top"}, "structure": {"cell": {"a": 7.162, "b": 13.773, "c": 7.228}, "sites": [["Sc", "4c", 0.2128, 0.25, 0.0025], ["Sc", "8d", 0.0332, 0.1009, 0.6762], ["Sc", "8d", 0.1204, 0.6191, 0.8384], ["Ge", "4c", 0.08, 0.25, 0.3801], ["Ge", "4c", 0.3406, 0.25, 0.6412], ["Ge", "8d", 0.2199, 0.0434, 0.0312]], "relaxed_in": "r²SCAN", "starting_structure": "a calculated one from the Materials Project"}, "ground_state": {"method": "r²SCAN", "program": "our DFT code", "energy_above_hull_meV_per_atom": 0, "magnetic_order": "none"}, "run_times": {"this_property": ["Our DFT code, r²SCAN DFPT permittivity and Born charges with their ground state (2 atoms, 9×9×9 k-mesh, further k-points of its own for the field's response): 6 s on 4 vCPUs (AMD EPYC).", "pydefect, image-charge correction: 3 s on 4 vCPUs (AMD EPYC).", "Its runs, timed or not, include those on its reference."]}}